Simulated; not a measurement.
{"formula": "SmIr3B2", "space_group": "P6/mmm", "property": "Mössbauer parameters", "of": {"nucleus": "193Ir"}, "method": {"name": "r²SCAN", "program": "our DFT code", "known_error": "These runs use's own PAW data, which differ from the ground state's."}, "notes": ["Spin–orbit coupling is left out, which can move the gradients at and beside Ir. In our tests it moved some heavy elements' by next to nothing, and Bi's in Bi₂Se₃ by over half.", "The remaining notes are on the crystal's structure and ground state.", "Sm is calculated as trivalent, with its 4f electrons held in the core, so their moment and levels are left out. Its PAW file is pslibrary's, regenerated with an added f projector that was set by agreement with VASP.", "The ground state's values with spin–orbit coupling are our DFT code's without it, plus the changes that VASP finds in r²SCAN, since our DFT code can't add it with our PAW files that hold 4f electrons in the core."], "structure": {"cell": {"a": 5.48, "c": 3.127}, "sites": [["Sm", "1a", 0, 0, 0], ["Ir", "3g", 0.5, 0, 0.5], ["B", "2c", "1/3", "2/3", 0]], "relaxed_in": "r²SCAN", "starting_structure": "a calculated one from the Materials Project"}, "values": {"sites": {"Ir": {"isomer_shift_mm_per_s": 0.02, "quadrupole_splitting_mm_per_s": 2.32, "Vzz_1e21_V_per_m2": 14.5, "asymmetry": 0.47, "Vzz_axis": "along c"}}}, "ground_state": {"method": "r²SCAN", "program": "our DFT code", "energy_above_hull_meV_per_atom": 20, "magnetic_order_without_4f_moments": "none"}, "notes_on_the_results": {"notes": ["The parameters are for atoms at rest. Velocities are for the γ ray of 73 keV. The splitting has the sign of eQVzz, for the ground level's tabulated quadrupole moment Q of +751 mb (Stone, IAEA, INDC(NDS)-0833, 2021).", "By Löwdin's projections in our DFT code, Ir's d orbitals hold 7.86 electrons, and dxy + dx²−y² − (dxz + dyz)/2 − dz² is +0.07, with z along the axis of Vzz. These counts move charge from anions to cations, so they compare only between sites with like neighbours, and to about 0.03 electron. A positive imbalance makes Vzz more positive, but uneven p orbitals, which aren't counted, often outweigh it.", "The isomer shift is against Ir metal, from the density at the nucleus by a straight line that is fitted to the measured shifts of 7 sites. So few sites make the known error itself unsure, and five of them are complex ions, which we calculated in salts of our own choice. Any hyperfine field from the 4f moments of Sm is left out."]}, "run_times": {"this_property": ["Our DFT code, r²SCAN single point with electric field gradients (6 atoms, 5,850 k-points): 55 s on 4 vCPUs (Intel Xeon).", "Our DFT code, r²SCAN single point with electric field gradients on a coarser k-mesh as a check (6 atoms, 2,880 k-points): 10 s on 4 vCPUs (Intel Xeon).", "Our DFT code, r²SCAN single point (6 atoms, 1,296 k-points): 10 s on 4 vCPUs (AMD EPYC).", "Together these used 5.0 vCPU-minutes."]}}